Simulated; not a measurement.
{"formula": "Ni7GaB2", "space_group": "I4/mmm", "property": "relaxed structure and formation energy", "method": {"name": "r²SCAN", "program": "dft", "known_error": "On alloys and other crystals with few anions or none in our tests, it missed measured formation enthalpies by 0.05 eV per atom and volumes by 1.5% on average. Its competing phases and elements may have used any of our builds. Put on one zero, their energies agreed within 0.13 meV per atom in nine of ten, but about one magnetic run in fifty ended in another state."}, "notes": ["A learned potential took the relaxation's first steps, and DFT finished it. No distortion of lower symmetry was looked for, except any that an order of spins or orbitals brings, so the crystal may be unstable against one.", "The hull is built from a list of measured and predicted phases of these elements, in the same method. Most of those were relaxed by a learned potential and then loosely by DFT, which in a few left the potential's cell as it was.", "In our tests the cohesive energies of 22 transition metals missed by 0.4 eV per atom on average, and a compound carries its elements' errors in proportion.", "The states at the Fermi level are averaged over about 0.1 eV.", "A label such as Ni1 counts that element's sites, in the structure's order.", "Our list of phases has no other structure of this formula, so none was compared."], "caution": "Some of these results are doubtful; see the notes after them.", "values": {"formation_energy_eV_per_atom": -0.249, "energy_above_hull_meV_per_atom": 62, "cohesive_energy_eV_per_atom": 5.03, "band_gap_eV": 0.0, "states_at_fermi_level_per_eV_per_atom": 0.56, "unenhanced_sommerfeld_coefficient_mJ_per_K2_per_mol_of_atoms": 1.32, "density_g_per_cm3": 8.35, "volume_Å3_per_atom": 9.99, "magnetic_order": "ferromagnetic", "kind_of_order_is_decided_in_this_method": false, "net_moment_μB_per_formula_unit": 0.38, "dimensions_of_bonding": 3, "is_polar": false, "nearest_neighbours_Å": {"Ni–B": 2.08, "Ni–Ga": 2.43}, "neighbours": {"Ni1": "4 Ga at 2.43 Å and 8 Ni at 2.52 Å [cuboctahedron]", "Ni2": "4 B at 2.10 Å and 6 Ni (2 at 2.38 and 4 at 2.43 Å) [NiB₄ tetrahedron]", "Ni3": "2 B at 2.08 Å (111° apart), 7 Ni (1 at 2.38, 4 at 2.43 and 2 at 2.52 Å) and 2 Ga at 2.52 Å", "Ga": "12 Ni (4 at 2.43 and 8 at 2.52 Å) [cuboctahedron]", "B": "8 Ni (4 at 2.08 and 4 at 2.10 Å) [BNi₈ cube]"}, "shortest_distances_of_other_pairs_Å": {"Ga–Ga": 3.44}, "lowest_mixture_of_other_formulas": [{"formula": "Ni20Ga3B6", "space_group": "Fm-3m", "share_of_atoms": 0.725, "formation_energy_eV_per_atom": -0.319, "structure_is_from": "the Materials Project"}, {"formula": "Ni21Ga2B6", "space_group": "Fm-3m", "share_of_atoms": 0.242, "formation_energy_eV_per_atom": -0.289, "structure_is_from": "the Materials Project"}, {"formula": "Ni3Ga", "space_group": "Pm-3m", "share_of_atoms": 0.033, "formation_energy_eV_per_atom": -0.278, "structure_is_from": "the Materials Project"}], "energy_above_that_mixture_meV_per_atom": 62}, "structure": {"cell": {"a": 3.436, "c": 16.918}, "sites": [["Ni", "2a", 0, 0, 0], ["Ni", "4d", 0, 0.5, 0.25], ["Ni", "8g", 0, 0.5, 0.1093], ["Ga", "2b", 0, 0, 0.5], ["B", "4e", 0, 0, 0.1787]], "relaxed_in": "r²SCAN", "before_relaxation": {"source": "a calculated one from the Alexandria database", "space_group": "I4/mmm", "cell": {"a": 3.473, "c": 17.115}, "sites": [["Ni", "2a", 0, 0, 0], ["Ni", "4d", 0, 0.5, 0.25], ["Ni", "8g", 0, 0.5, 0.1098], ["Ga", "2b", 0, 0, 0.5], ["B", "4e", 0, 0, 0.1786]]}}, "notes_on_the_results": {"notes": ["The formation energy is relative to ferromagnetic fcc Ni, α-Ga and α-rhombohedral B.", "The magnetic order is undecided, since the lowest states are too close to rank with confidence. DFT often gives a metal weak moments that the real one lacks, so this one's may not be real."]}, "run_times": {"relaxation_and_ground_state": ["The learned potential PET-OMat, first guess at the structure, which DFT may not use (10 atoms): 8 s on 4 vCPUs (Intel Xeon).", "r²SCAN single point, 12 runs (10 atoms): from 7 s (400 k-points, light settings) to 30 s (800 k-points, spin-polarised) on 4 vCPUs (AMD EPYC), summing to 3.3 min.", "r²SCAN single point, 2 runs (20 atoms, spin-polarised, light settings): 14 s (196 k-points) and 22 s (200 k-points) on 16 vCPUs (AMD EPYC).", "r²SCAN relaxation (10 atoms, 512 k-points, 7 steps): 9 s on 16 vCPUs (AMD EPYC).", "r²SCAN single point with band energies (10 atoms, 800 k-points, bands at 198 k-points, spin-polarised): 17 s on 16 vCPUs (AMD EPYC).", "Together these used 30 vCPU-minutes."]}}